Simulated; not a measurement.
{"formula": "ScMn2Ge2", "space_group": "I4/mmm", "property": "magnetic ground state among collinear orders", "method": {"name": "r²SCAN", "program": "dft", "known_error": "On metals of V to Ni other than oxides and halides in our tests, it told rightly whether a magnet has a net moment or is an antiferromagnet in 82 of 96, made strong magnets' net moments 14% too large on average, and gave moments to 13 of 22 that have no magnetic order. Its competing phases and elements may have used any of our builds. Put on one zero, their energies agreed within 0.13 meV per atom in nine of ten, but about one magnetic run in fifty ended in another state."}, "notes": ["The moments are spins alone, and a site's is that within a sphere whose radius is about 0.4 of its atom's shortest bond.", "Plain r²SCAN's moments in the antiferromagnetic metals that we tested were about right where the measured ones are large, but 1 to 2 μB too high where those are about 2 μB or less. Plain r²SCAN also gives moments, small or large, to many metals that have no magnetic order.", "r²SCAN's large moments on Mn made several metals' volumes over 5% too large in our tests."], "caution": "Some of these results are doubtful; see the notes after them.", "values": {"magnetic_order": "antiferromagnetic", "kind_of_order_is_decided_in_this_method": true, "net_moment_μB_per_formula_unit": 0.0, "site_moments_μB": {"Sc": [0.07, -0.07], "Mn": [3.29, -3.29], "Ge": [0.03, -0.03]}, "list_of_orders": [{"order": "the ground state's order (spins opposed in half of the Mn–Mn pairs at 2.76 Å, half at 3.90 Å, half at 5.47 Å and all at 5.51 Å)", "energy_meV_per_magnetic_atom": -44}, {"order": "parallel spins", "energy_meV_per_magnetic_atom": 0}, {"order": "spins opposed in all of the Mn–Mn pairs at 2.76 Å, none at 3.90 Å, all at 5.47 Å and none at 5.51 Å", "energy_meV_per_magnetic_atom": 2.8}, {"order": "spins opposed in all of the Mn–Mn pairs at 2.76 Å, none at 3.90 Å, none at 5.47 Å and none at 5.51 Å", "energy_meV_per_magnetic_atom": 7.4}]}, "structure": {"cell": {"a": 3.897, "c": 10.931}, "sites": [["Sc", "2a", 0, 0, 0], ["Mn", "4d", 0, 0.5, 0.25], ["Ge", "4e", 0, 0, 0.3897]], "relaxed_in": "r²SCAN", "starting_structure": "a calculated one from the Alexandria database"}, "ground_state": {"method": "r²SCAN", "program": "dft", "energy_above_hull_meV_per_atom": 40}, "notes_on_the_results": {"notes": ["By their coarse meshes of k-points, the list's energies can be several meV off.", "Spins are opposed in half of the Mn–Mn pairs at 2.76 Å and in half at 3.90 Å. The spins form (101) layers 1.8 Å apart, two up and two down.", "This is the lowest state found from 25 collinear starts. The list's distances and energies, per Mn, are from rougher runs with fewer k-points, on one structure close to the final one. With the two compared states relaxed and with the full k-points, this state lies 35 meV per Mn below parallel spins. The list leaves out further states, from −7.1 up.", "In its magnetic order, a distortion strains the crystal by up to 0.9% and shifts atoms by up to 0.03 Å, which is averaged out in the structure that is given."]}}